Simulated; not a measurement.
{"material": "amorphous SiO₂/largely crystalline HfO₂ with an oxide layer of 75% Y and 25% P", "family": "dipole layers between amorphous silica and largely crystalline hafnia", "design": {"dopant": "P", "codopant": "Y", "share": 75}, "added_cations_1e14_per_cm2": {"P": 1.81, "Y": 5.44}, "method": "Learned potentials made this structure. NEP89 quenched the two films, and PET-MAD relaxed them, and then, with every mass set to 25 u, melted the middle of the stack at 5000 K, held it at 3200 K for 4.5 ps, cooled it to 1400 K in 9 ps and then to 100 K, and relaxed it. r²SCAN at 500 eV (PAW, Γ point, dipole correction) then relaxed it for up to 12 steps, towards 0.12 eV/Å. Atoms tagged 0 stayed where the potentials put them, and those tagged 2 moved as one body. The undoped stacks' and crystalline oxides' values were calculated beforehand in the DFT code, with the same PAW files. A threshold shift is the vacuum step of a blank, which is the same stack with a layer of HfO₂, less this stack's. In trials with P alone, no chain of bonds joined the silica to the hafnia in 3 of 16 cells. The shift of such a cell is that of two separate faces with the oxide between them, and not of a bonded gate stack.", "check_against_measurements": "This method missed its check: for six elements, differences between mean shifts were 0.32 V off, where 0.25 was allowed and predicting no change gives 0.44. That supports a large change's direction, and not its size. The other quantities are unchecked. No measured shift was compared for P. Measured with Y alone, in other stacks: −0.14 V for 0.1 nm of its oxide, and −0.22 V for 0.7 nm (Zheng et al., IEEE Transactions on Electron Devices, 2022).", "limits": "There is no silicon channel, gate metal or fixed charge, and the layer was put at the interface by hand. The potentials have no explicit long-range electrostatics. PET-MAD's energies favour large dipoles more than r²SCAN's do, so it probably exaggerates differences between layers. The slab's free faces can set its gap. The melt's height is fixed by an assumed volume for each oxide, which the added thickness mostly repeats.", "note": "This is one small glass. Its step scatters from glass to glass by 0.6 to 1.2 V, depending on the layer, so only the mean of many is a prediction. A state's shares are as the DFT code divides it among the atoms, and another division would give other shares.", "zero_of_the_shifts": "The blank only adds HfO₂ to HfO₂, which should shift nothing, yet its vacuum step lies 0.26 ± 0.05 V from that of the stack with no layer, for an unknown cause. So the zero of these shifts is unsure by about that much, and those from the blank were mostly more negative than the measured ones.", "threshold_shift_of_all_cells_V": {"mean": -0.339, "standard_error": 0.076, "cells": 128, "mean_from_the_stack_with_no_layer": -0.074}, "r2SCAN": {"vacuum_step_hafnia_less_silica_eV": -0.694, "slab_gap_eV": 4.235, "highest_filled_state_shares": {"O": 0.94, "Si": 0.0, "Hf": 0.05, "P": 0.0, "Y": 0.0}, "lowest_empty_state_shares": {"O": 0.45, "Si": 0.0, "Hf": 0.48, "P": 0.0, "Y": 0.07}, "threshold_shift_V": -0.728, "largest_force_left_eV_per_angstrom": 0.118, "dopants": {"P": {"effective_coordination_number": 3.94, "oxygen_bond_angstrom": 1.537, "share_of_its_oxygens_on_Si": 0.0, "share_of_its_oxygens_on_Hf": 0.5}, "Y": {"effective_coordination_number": 4.82, "oxygen_bond_angstrom": 2.249, "share_of_its_oxygens_on_Si": 0.31, "share_of_its_oxygens_on_Hf": 0.62}}, "Si_O_Si_bridges": 43, "oxygens_on_one_Si": 10, "O_O_bonds": 0}, "structure_from_the_learned_potentials": {"cell_angstrom": [10.5, 10.5, 30.0], "elements": "O O Si O O O O O O Si Si O Si Si Si O O O Si O O O Si O O O Si Si O O Si O O O Si O Si O O Si O O O O O Si O Si O Si Si O O Si Si Si O O O O O Si O O O O Si Si O O O O Hf Hf O Hf O O Hf O Hf O O Hf Hf O Hf O Hf O O O O O O Hf O O O O O Hf O Hf O O Hf Hf O O Hf O O O O O O O O O Hf O O O O Hf O O Hf Hf Hf O O Hf O Hf Hf O O O O O Hf O O O P Y O O Y O O O O O P O O Y Y O O O Y Y", "tags": "1000010001111101010001000001111010010001110111011001110010010001001010101112121211112221212222111111221111212121222121221211221211112222222211221111111111111111111111", "positions_angstrom": [[5.257, 4.28, 10.447], [2.27, 1.735, 8.683], [4.449, 5.534, 6.485], [8.019, 7.15, 5.492], [8.524, 3.012, 6.717], [0.526, 4.547, 10.816], [5.318, 6.712, 5.744], [0.569, 9.319, 8.932], [6.514, 10.289, 7.983], [2.97, 0.786, 9.836], [9.968, 9.838, 14.039], [5.891, 8.895, 10.165], [0.796, 1.264, 11.906], [2.717, 2.16, 13.99], [6.81, 8.898, 8.8], [10.42, 0.287, 12.801], [5.598, 1.404, 6.12], [8.34, 9.012, 9.445], [6.651, 0.181, 6.384], [6.735, 7.722, 7.69], [9.37, 0.597, 8.136], [4.076, 2.28, 13.025], [8.494, 4.187, 7.83], [1.124, 5.967, 8.608], [9.398, 8.479, 7.183], [2.342, 7.92, 7.461], [1.857, 1.486, 7.095], [9.863, 3.468, 10.443], [4.352, 1.341, 10.504], [2.269, 6.758, 13.438], [7.54, 3.229, 12.559], [7.057, 4.287, 8.53], [4.439, 5.845, 12.255], [2.818, 5.676, 6.391], [5.484, 4.293, 8.874], [6.017, 5.924, 17.636], [4.62, 2.615, 6.617], [8.17, 0.663, 5.948], [8.886, 5.684, 7.413], [5.492, 8.87, 11.76], [9.088, 8.678, 13.306], [6.914, 6.262, 10.993], [1.88, 10.378, 6.863], [3.973, 8.303, 11.979], [10.384, 1.989, 10.802], [0.86, 6.053, 10.219], [4.791, 5.529, 8.08], [3.195, 6.859, 12.136], [5.218, 10.381, 12.498], [1.972, 9.331, 8.096], [1.638, 6.504, 7.141], [8.526, 3.681, 11.33], [2.195, 3.247, 15.075], [5.804, 5.277, 11.624], [9.27, 1.555, 6.813], [6.573, 7.714, 6.07], [10.075, 6.936, 10.636], [0.367, 1.914, 6.536], [4.869, 4.063, 5.885], [6.477, 4.42, 12.823], [4.868, 2.918, 8.219], [9.285, 6.987, 6.531], [3.149, 9.836, 9.088], [6.62, 8.215, 12.708], [9.59, 3.572, 8.858], [6.321, 9.27, 5.598], [5.034, 1.466, 11.985], [9.541, 9.507, 8.439], [1.996, 0.544, 11.113], [3.066, 2.214, 6.298], [2.264, 6.58, 10.838], [0.346, 6.641, 6.14], [4.729, 5.881, 19.788], [9.599, 9.588, 17.975], [8.11, 5.741, 16.137], [3.118, 0.751, 22.97], [4.532, 3.931, 19.67], [8.368, 9.842, 22.492], [1.83, 7.334, 19.225], [6.617, 7.437, 24.505], [10.072, 6.457, 17.384], [5.768, 1.073, 16.059], [0.872, 5.33, 18.682], [5.085, 2.18, 20.34], [10.118, 5.998, 22.982], [3.114, 4.624, 24.455], [8.371, 3.334, 24.078], [8.708, 1.123, 17.995], [4.869, 8.585, 24.076], [8.289, 9.683, 19.472], [1.369, 7.114, 22.689], [4.866, 1.869, 22.685], [4.868, 7.116, 22.687], [3.116, 9.875, 24.438], [1.382, 7.525, 17.215], [8.399, 1.366, 19.939], [7.085, 3.662, 17.127], [0.341, 5.965, 15.536], [8.358, 5.431, 18.471], [1.575, 2.526, 19.303], [10.116, 7.436, 24.504], [3.118, 5.998, 22.982], [10.276, 7.877, 18.984], [1.724, 7.523, 15.213], [2.243, 9.122, 19.799], [2.887, 0.704, 14.664], [6.617, 6.001, 22.979], [0.894, 4.163, 20.275], [10.122, 2.184, 24.498], [0.809, 0.212, 18.095], [8.368, 8.588, 24.077], [6.603, 0.63, 20.892], [8.373, 4.593, 22.499], [1.372, 1.868, 22.68], [1.363, 9.84, 22.491], [9.108, 0.08, 15.201], [6.62, 9.88, 24.448], [10.172, 0.709, 20.8], [4.873, 9.841, 22.492], [10.123, 4.626, 24.456], [1.545, 0.472, 20.021], [3.118, 2.181, 24.505], [6.622, 6.001, 20.81], [10.021, 5.641, 20.911], [4.863, 4.59, 22.499], [4.867, 3.334, 24.08], [8.806, 6.051, 13.31], [6.618, 4.627, 24.45], [4.925, 7.944, 17.345], [8.499, 7.21, 11.845], [8.242, 4.694, 20.438], [2.942, 6.107, 20.722], [8.366, 7.117, 22.687], [10.12, 0.749, 22.972], [6.618, 2.187, 24.501], [1.368, 8.584, 24.076], [6.618, 0.751, 22.973], [3.12, 7.434, 24.508], [10.117, 9.878, 24.447], [8.369, 1.868, 22.685], [5.639, 1.27, 18.606], [7.075, 3.022, 20.31], [1.371, 3.333, 24.078], [1.368, 4.589, 22.497], [6.172, 8.417, 15.852], [3.592, 8.094, 15.664], [7.3, 5.132, 17.302], [4.602, 9.864, 14.821], [5.52, 8.003, 19.291], [1.412, 2.38, 12.933], [10.471, 4.134, 14.366], [8.438, 2.935, 13.871], [10.115, 3.012, 16.112], [3.58, 6.669, 18.276], [0.761, 9.124, 14.716], [9.109, 8.138, 16.67], [4.859, 0.973, 17.318], [3.35, 1.116, 20.803], [9.62, 3.205, 20.104], [6.831, 8.857, 20.713], [8.172, 1.956, 15.984], [6.566, 1.998, 12.038], [3.623, 1.833, 17.291], [4.426, 9.97, 17.312], [1.454, 2.183, 17.056], [7.886, 7.587, 14.861]]}, "structure_after_r2SCAN": {"cell_angstrom": [10.5, 10.5, 30.0], "elements": "O O Si O O O O O O Si Si O Si Si Si O O O Si O O O Si O O O Si Si O O Si O O O Si O Si O O Si O O O O O Si O Si O Si Si O O Si Si Si O O O O O Si O O O O Si Si O O O O Hf Hf O Hf O O Hf O Hf O O Hf Hf O Hf O Hf O O O O O O Hf O O O O O Hf O Hf O O Hf Hf O O Hf O O O O O O O O O Hf O O O O Hf O O Hf Hf Hf O O Hf O Hf Hf O O O O O Hf O O O P Y O O Y O O O O O P O O Y Y O O O Y Y", "tags": "1000010001111101010001000001111010010001110111011001110010010001001010101112121211112221212222111111221111212121222121221211221211112222222211221111111111111111111111", "positions_angstrom": [[5.283, 4.291, 10.446], [2.27, 1.735, 8.683], [4.449, 5.534, 6.485], [8.019, 7.15, 5.492], [8.524, 3.012, 6.717], [0.568, 4.607, 10.816], [5.318, 6.712, 5.744], [0.569, 9.319, 8.932], [6.514, 10.289, 7.983], [2.983, 0.786, 9.82], [10.061, 9.822, 13.946], [5.827, 8.867, 10.1], [0.841, 1.305, 11.861], [2.797, 2.255, 13.86], [6.81, 8.898, 8.8], [10.422, 0.406, 12.79], [5.598, 1.404, 6.12], [8.338, 9.009, 9.456], [6.651, 0.181, 6.384], [6.735, 7.722, 7.69], [9.37, 0.597, 8.136], [4.164, 2.323, 12.919], [8.494, 4.187, 7.83], [1.124, 5.967, 8.608], [9.398, 8.479, 7.183], [2.342, 7.92, 7.461], [1.857, 1.486, 7.095], [9.927, 3.51, 10.417], [4.379, 1.358, 10.423], [2.302, 6.513, 13.281], [7.593, 3.251, 12.453], [7.057, 4.287, 8.53], [4.613, 5.981, 12.171], [2.818, 5.676, 6.391], [5.484, 4.293, 8.874], [6.031, 5.885, 17.318], [4.62, 2.615, 6.617], [8.17, 0.663, 5.948], [8.886, 5.684, 7.413], [5.485, 8.886, 11.7], [9.058, 8.788, 13.195], [7.029, 6.27, 10.838], [1.88, 10.378, 6.863], [3.955, 8.374, 12.056], [10.452, 2.028, 10.742], [0.949, 6.099, 10.21], [4.791, 5.529, 8.08], [3.276, 6.853, 12.064], [5.286, 10.421, 12.379], [1.972, 9.331, 8.096], [1.638, 6.504, 7.141], [8.575, 3.733, 11.251], [2.314, 3.383, 14.903], [5.928, 5.328, 11.539], [9.27, 1.555, 6.813], [6.573, 7.714, 6.07], [10.219, 7.056, 10.594], [0.367, 1.914, 6.536], [4.869, 4.063, 5.885], [6.566, 4.465, 12.752], [4.868, 2.918, 8.219], [9.285, 6.987, 6.531], [3.149, 9.836, 9.088], [6.643, 8.207, 12.569], [9.59, 3.572, 8.858], [6.321, 9.27, 5.598], [5.099, 1.502, 11.877], [9.541, 9.507, 8.439], [2.029, 0.527, 11.107], [3.066, 2.214, 6.298], [2.406, 6.606, 10.718], [0.346, 6.641, 6.14], [4.777, 5.832, 19.465], [9.667, 9.626, 17.533], [8.068, 5.645, 15.774], [3.168, 0.712, 22.601], [4.61, 3.889, 19.316], [8.418, 9.803, 22.123], [1.853, 7.295, 18.952], [6.667, 7.398, 24.136], [10.096, 6.431, 17.137], [5.814, 1.041, 15.725], [0.909, 5.284, 18.35], [5.147, 2.13, 19.974], [10.168, 5.959, 22.613], [3.164, 4.585, 24.086], [8.421, 3.295, 23.709], [8.861, 1.174, 17.705], [4.919, 8.546, 23.707], [8.331, 9.685, 19.031], [1.419, 7.075, 22.32], [4.916, 1.83, 22.316], [4.918, 7.078, 22.318], [3.166, 9.836, 24.069], [1.421, 7.507, 16.95], [8.467, 1.338, 19.624], [7.082, 3.605, 16.85], [0.368, 5.922, 15.315], [8.376, 5.387, 18.122], [1.63, 2.478, 18.996], [10.166, 7.398, 24.135], [3.168, 5.958, 22.613], [10.311, 7.884, 18.652], [1.772, 7.43, 14.995], [2.339, 9.065, 19.498], [2.846, 0.802, 14.55], [6.667, 5.962, 22.61], [0.954, 4.122, 19.941], [10.172, 2.145, 24.129], [0.922, 0.16, 17.764], [8.418, 8.549, 23.708], [6.665, 0.581, 20.54], [8.423, 4.554, 22.13], [1.422, 1.829, 22.311], [1.413, 9.801, 22.122], [9.388, 0.009, 15.271], [6.67, 9.841, 24.079], [10.223, 0.646, 20.451], [4.923, 9.802, 22.123], [10.173, 4.587, 24.087], [1.604, 0.403, 19.692], [3.168, 2.142, 24.136], [6.685, 5.956, 20.45], [10.07, 5.622, 20.545], [4.913, 4.551, 22.13], [4.917, 3.294, 23.711], [8.888, 6.121, 13.087], [6.668, 4.588, 24.081], [4.943, 7.936, 17.081], [8.569, 7.312, 11.687], [8.291, 4.643, 20.087], [2.972, 6.021, 20.393], [8.416, 7.078, 22.318], [10.17, 0.71, 22.603], [6.668, 2.148, 24.132], [1.418, 8.545, 23.707], [6.668, 0.712, 22.604], [3.17, 7.395, 24.139], [10.167, 9.839, 24.078], [8.419, 1.829, 22.316], [5.789, 1.212, 18.262], [7.127, 2.981, 19.964], [1.421, 3.294, 23.709], [1.418, 4.55, 22.128], [6.166, 8.463, 15.592], [3.618, 8.052, 15.402], [7.3, 5.082, 16.972], [4.533, 9.848, 14.602], [5.588, 7.965, 18.984], [1.497, 2.467, 12.797], [10.584, 4.145, 14.14], [8.514, 2.897, 13.715], [10.217, 3.003, 15.86], [3.61, 6.654, 17.99], [0.905, 9.038, 14.37], [9.126, 8.062, 16.354], [4.945, 0.97, 17.008], [3.41, 1.073, 20.435], [9.678, 3.166, 19.795], [6.965, 8.818, 20.336], [8.269, 1.978, 15.781], [6.621, 2.044, 11.891], [3.753, 1.884, 17.055], [4.435, 9.984, 17.011], [1.556, 2.151, 16.775], [7.835, 7.548, 14.648]]}, "run_times": ["melt and quench of 2 cells with the learned potential PET-MAD, 64 runs (166 atoms): 2,109 to 5,119 s each on 4 vCPUs (AMD EPYC, Intel Xeon).", "r²SCAN relaxation, 128 runs (166 atoms): 110 to 1,414 s each on 16 vCPUs (AMD EPYC, Intel Xeon).", "HSE06 single point, 4 runs (166 atoms): 738 to 1,141 s each on 16 vCPUs (Intel Xeon)."]}